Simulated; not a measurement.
{"formula": "TlCrGeCl6", "space_group": "P312", "property": "refractive index and optical absorption", "method": {"name": "r²SCAN+U+rVV10 by independent particles, moved to HSE06's gap, without excitons, local fields, phonons or spin–orbit coupling", "program": "dft", "known_error": "We have no test on magnets, and in our tests on 54 other crystals with direct gaps over 1.2 eV, it missed the refractive index measured below the gap by 3% on average."}, "notes": ["In a magnet one shift for all transitions is crude, and those within an ion's own shell, which colour many such crystals, are missing. If p, d or f levels of Tl form a band edge, spin–orbit coupling mixes them, which can brighten a weak or forbidden transition, though not one that parity forbids.", "The onsets share the error of HSE06's gap. In our tests on 44 magnetic insulators of 3d metals, HSE06 missed the measured gap, mostly an edge of absorption, by 0.7 eV on average, and was usually too wide.", "The remaining notes are on the crystal's structure and ground state.", "In our tests on five chlorides and bromides, the gap in r²SCAN with a U was up to 1.5 eV too narrow.", "r²SCAN+U+rVV10 can choose the wrong magnetic order, or give one to a crystal that really has none."], "caution": "Some of these results are doubtful; see the notes after them.", "values": {"refractive_index_at_long_wavelengths": 2.01, "electronic_permittivity": 4.03, "refractive_index_at_589_nm": 2.1, "refractive_index_at_589_nm_by_polarisation": {"across c": 2.11, "along c": 2.07}, "birefringence_at_long_wavelengths": 0.033, "birefringence_at_589_nm": 0.036, "abbe_number": null, "onset_of_direct_absorption_at_1_per_μm_eV": 2.67, "onset_above_band_gap_eV": 0.11, "onset_of_direct_absorption_at_10_per_μm_eV": 3.67, "direct_absorption_at_589_nm_per_μm": 0, "efficiency_of_an_ideal_solar_cell_0.5_μm_thick_by_direct_absorption_percent": 6.0}, "structure": {"cell": {"a": 6.558, "c": 6.762}, "sites": [["Tl", "1a", 0, 0, 0], ["Cr", "1d", "1/3", "2/3", 0.5], ["Ge", "1f", "2/3", "1/3", 0.5], ["Cl", "6l", 0.0335, 0.3836, 0.2948]], "relaxed_in": "r²SCAN+U+rVV10 (U = 1 eV on Cr)", "starting_structure": "a calculated one from the Alexandria database"}, "ground_state": {"method": "r²SCAN+U+rVV10", "program": "dft", "energy_above_hull_meV_per_atom": 67, "magnetic_order": "antiferromagnetic"}, "notes_on_the_results": {"notes": ["Every transition is moved up by 0.86 eV, which makes the least direct gap 2.62 eV, as in HSE06. The band gap in HSE06 is 2.56 eV, and without phonons nothing is absorbed between the two.", "The transition across r²SCAN+U+rVV10's least direct gap is weak: its Kane energy 2|p|²/m is 0.03 eV, as a mean over polarisations (0.04 across c and 0.02 along c). The first transition at that point whose mean Kane energy is 1 eV or more lies 2.18 eV higher.", "The polarisations' onsets lie close together: their spread, from where one reaches 1 per μm to where all do, is 0.06 eV.", "Up to 10 eV, the mean ε₂, smoothed by 0.1 eV, has 7 peaks, of which the lowest in energy and the most prominent are 0.29 at 2.8 eV, 2.7 at 4.3 eV, 5.6 at 6.4 eV and 5.6 at 7.4 eV.", "The mean index rises by 0.0922 from 656 to 486 nm, for an Abbe number of 11.9, which doesn't count, since the crystal absorbs at or near those wavelengths.", "Sunlight (AM1.5G) offers 5.5 mA/cm² above the band gap of 2.56 eV, of which a film 500 nm thick on a mirror, with no reflection at its front, absorbs 2.9 by direct transitions. With only the radiative loss of a perfect absorber with that gap, a film's efficiency would be 6.0%.", "The order of its spins splits polarisations that the given structure makes alike, so the spread of the onsets is unsure, and the birefringence may owe something to that order."]}, "run_times": {"this_property": ["HSE06 single point with band energies (18 atoms, 18 k-points, bands at 6 k-points, spin-polarised): 3.4 min on 16 vCPUs (Intel Xeon).", "r²SCAN+U+rVV10 single point with independent-particle optics (18 atoms, 96 k-points, 183 bands, k·p interpolation between the k-points, spin-polarised): 3.2 min on 16 vCPUs (Intel Xeon).", "r²SCAN+U+rVV10 single point with independent-particle optics (18 atoms, 96 k-points, 1 k-point for the optics, 43 empty bands, spin-polarised): 2.6 min on 16 vCPUs (Intel Xeon).", "Together these used 2.5 vCPU-hours."]}}